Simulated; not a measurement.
{"formula": "Tl2TcI2Cl4", "space_group": "C2/m", "property": "magnetic ordering temperature, exchange couplings and magnons", "method": {"name": "r²SCAN+rVV10 fit to collinear orders' energies, with a classical Monte Carlo", "program": "The DFT code and UppASD 6.0.2", "known_error": "On insulators in our tests, it came within a quarter of the measured ordering temperature for 8 of 17, and was mostly too high."}, "notes": ["These values belong to the calculated collinear order, which may well not be the real one, and another order would have others.", "The couplings are from the energies of collinear orders, with the relaxed crystal held. 14 runs were made, in cells of up to 36 atoms. The k-meshes have 12 to 24 points.", "The Curie–Weiss temperature is much rougher than an ordering temperature, and can have the wrong sign where couplings compete.", "A coupling's neighbours are the number of such pairs that an atom of its first site has, on average.", "With the same couplings, quantum spins S would have mean-field and Curie–Weiss temperatures (S + 1)/S times as large as these classical ones.", "The values leave out spin–orbit coupling.", "The remaining notes are on the crystal's structure and ground state.", "Without a U, the gap in r²SCAN+rVV10 of a compound with moments on an open d shell can be several times too narrow.", "r²SCAN+rVV10 can choose the wrong magnetic order, or give one to a crystal that really has none."], "caution": "Some of these results are doubtful; see the notes after them.", "values": {"neel_temperature_K": null, "mean_field_temperature_K": null, "curie_weiss_temperature_K": -69, "model_keeps_the_order": null, "magnon_bandwidth_meV": null, "mean_spins_with_what_they_induce_μB": {"Tc": 3.0}, "chief_couplings": [{"pair": "Tc–Tc", "distance_Å": 7.06, "neighbours": 2, "spins": "opposed", "J_meV": -1.75}, {"pair": "Tc–Tc", "distance_Å": 7.19, "neighbours": 2, "spins": "opposed", "J_meV": -1.43}, {"pair": "Tc–Tc", "distance_Å": 7.29, "neighbours": 4, "spins": "half opposed", "J_meV": -1.69}, {"pair": "Tc–Tc", "distance_Å": 7.31, "neighbours": 4, "spins": "half opposed", "J_meV": -1.16}]}, "structure": {"cell": {"a": 12.797, "b": 7.064, "c": 7.185, "beta": 124.39}, "sites": [["Tl", "4i", 0.2497, 0, 0.7949], ["Tc", "2a", 0, 0, 0], ["I", "4i", 0.2563, 0, 0.3109], ["Cl", "8j", 0.0228, 0.2352, 0.7925]], "relaxed_in": "r²SCAN+rVV10", "starting_structure": "a calculated one from the Alexandria database"}, "ground_state": {"method": "r²SCAN+rVV10", "program": "dft", "energy_above_hull_meV_per_atom": 6, "magnetic_order": "antiferromagnetic"}, "notes_on_the_results": {"notes": ["They are fitted to E = −Σ J e·e over pairs of unit vectors, so a positive J favours parallel spins. There are 4 couplings, out to 7.3 Å, which take in those of longer bonds. The fit misses the energies by 0.06 meV per spin, where those energies span 12 meV per spin.", "All of one atom's couplings add up to: Tc +6.37 meV. In such a sum each counts as positive where it favours this order. In the model, parallel spins lie 12 meV per spin above this order, with the structure held.", "Cooled in UppASD, the model ends in a spiral or canted state, 0.08 meV per spin below this order. That gain is 2.4% of the cooled state's energy. In that state the Tc–Tc pairs at 7.29 Å that are parallel in this order have a mean cosine of 0.00, and the Tc–Tc pairs at 7.29 Å that are opposed in this order have a mean cosine of −0.27. The gain is under twice what the fit misses its own energies by, so it doesn't show which state is really lower.", "In a classical Monte Carlo (UppASD) the cooled state orders at 9.8 K, against 25 K in mean field. Since that state isn't the collinear order that was calculated, neither of its temperatures is given as a value. In one direction the order has next to no stiffness, so the Monte Carlo's figure depends much on the shape of the sample that was simulated, and isn't given as a value."]}, "run_times": {"this_property": ["r²SCAN+rVV10 single point, 14 runs (spin-polarised): from 11 s (18 atoms, 24 k-points) to 34 s (36 atoms, 12 k-points) on 16 vCPUs, summing to 4.2 min.", "UppASD, classical Heisenberg Monte Carlo temperature scan with the model's ground state (2 spins and 12 couplings per cell, supercells of some thousands of spins): 70 s on 16 vCPUs (AMD EPYC).", "Together these used 86 vCPU-minutes."]}}